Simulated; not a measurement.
{"formula": "RbSbS2", "space_group": "P-1", "property": "point defect", "of": {"defect": "S on Sb's site", "site": ["Sb", "2i", 0.3051, 0.4161, 0.8463]}, "method": {"name": "HSE06 supercell at one k-point, with the atoms held where r²SCAN+rVV10 left them after a search in PBEsol, and corrected for its size", "program": "VASP 6.6.1, with our DFT code for the band gap and the permittivities, and pydefect 0.10.1 for the correction", "known_error": "This sort of defect wasn't checked systematically, but donors' levels deeper than 0.1 eV were 0.3 eV from measured ones on average, and anion vacancies' 0.5 eV; it binds localised holes less deeply than our study in r²SCAN, by up to 2 eV in the widest gaps."}, "notes": ["Charges from +1 to −1 were calculated, in a supercell of 48 atoms whose images lie 10.2 Å apart. There, at one mean-value k-point, away from Γ, VASP relaxed twelve defect structures with PBEsol, and then, with r²SCAN+rVV10, the best at each charge that the defect held. A relaxation stops, often at its first step in the second functional, once it is predicted to gain under 4 meV more in the first or 8 meV in the second, and that gain is counted. One that runs out of steps may have up to 50 meV left. The size correction (after Kumagai and Oba) uses a static permittivity of 6 to 46 by axis. Of two sites it is on the one that is lowest at a charge of +1, by 0.18 eV in PBEsol. Its other charges were started only there, and on another site its levels may differ.", "VASP then ran HSE06 on four of the defect's structures and on the perfect cell, with the atoms held. Those are the states that were stable in r²SCAN or might become so, and the hybrid hasn't tested any other charge. The valence-band top is the perfect cell's highest level, moved by r²SCAN's step from its k-point to the true top, and the gap of 2.7 eV is HSE06's by our DFT code. These values leave out spin–orbit coupling, which hardly changes the ground state's gap.", "Only the nearest neighbours are listed, so longer bonds may be left out.", "The remaining notes are on the crystal's structure and ground state.", "A measured crystal that otherwise matches it is reported with a distortion to a lower symmetry, which the calculated one lacks.", "The gap in r²SCAN+rVV10 is typically 20 to 30% too narrow, by our tests."], "caution": "Some of these results are doubtful; see the notes after them.", "values": {"host_band_gap_eV": 2.69, "stable_charges": [1, -1], "transition_levels": [{"charges": "+1/-1", "above_valence_band_eV": 1.03, "below_conduction_band_eV": 1.66}]}, "structure": {"cell": {"a": 6.45, "b": 6.467, "c": 12.095, "alpha": 101.11, "beta": 99.47, "gamma": 103.97}, "sites": [["Rb", "2i", 0.1702, 0.4361, 0.3466], ["Rb", "2i", 0.2118, 0.8907, 0.0778], ["Sb", "2i", 0.2843, 0.9877, 0.5868], ["Sb", "2i", 0.3051, 0.4161, 0.8463], ["S", "2i", 0.2611, 0.0235, 0.8179], ["S", "2i", 0.2915, 0.3754, 0.6239], ["S", "2i", 0.3056, 0.4226, 0.0922], ["S", "2i", 0.3285, 0.983, 0.3665]], "relaxed_in": "r²SCAN+rVV10", "starting_structure": "a calculated one from the Materials Project"}, "ground_state": {"method": "r²SCAN+rVV10", "program": "our DFT code", "energy_above_hull_meV_per_atom": 0, "magnetic_order": "none"}, "notes_on_the_results": {"notes": ["As the Fermi level rises through the gap, the defect's charge goes from +1 to −1. (+1/−1) lies 1.03 eV above the valence-band top and 1.66 eV below the conduction-band bottom. It takes more than one electron at once (negative U), and there the charge 0 lies 0.18 eV higher.", "Counting from the valence-band top, the study from r²SCAN+rVV10's energies, in the same gap, has (+1/0) unsettled at 0.78 eV; (0/−1) at 1.08 eV. That study's energy at a charge of 0 isn't plain r²SCAN's, whose self-interaction tends to spread a carrier. The trapped hole's energy is taken from its orbital, as calculated in the same structure without that carrier.", "At a charge of +1, it has 3 S at 2.01 to 2.15 Å, where Sb had 3 S at 2.40 to 2.64 Å, and lies 0.6 Å off the site. At a charge of −1, it has 2 S at 2.05 Å, where Sb had 3 S at 2.40 to 2.64 Å (of which 1 S is now 3.58 Å away), and lies 0.5 Å off the site, and one S atom has moved 0.8 Å away from the defect's site.", "With self-interaction taken out, the study in r²SCAN traps a hole 1.08 eV from the valence-band top, at a charge of 0. Methods can differ by half an eV or more on such a carrier, even on one structure.", "HSE06 often makes so wide a gap too narrow, by a few tenths of an eV or, in the widest, by over 2 eV, so levels may lie further from one edge or both than is given, and one just inside the true gap may be missed.", "The remaining notes are on the crystal's structure and ground state.", "Only estimates put some other structures of this formula higher, so one may still be lower. They rest partly on a stored DFT result in our DFT code's r²SCAN, shifted by a fit to the scale of our DFT code's r²SCAN+rVV10, and partly on a structure that a learned potential relaxed, and DFT didn't."]}, "run_times": {"this_property": ["Our DFT code, r²SCAN single point (16 atoms, 24 k-points): 12 s on 4 vCPUs (AMD EPYC).", "Our DFT code, r²SCAN single point (16 atoms, 100 k-points): 13 s on 16 vCPUs (AMD EPYC).", "Our DFT code, r²SCAN single point with band energies, 3 runs (16 atoms, 24 k-points): from 10 s (bands at 15 k-points) to 16 s (bands at 109 k-points) on 16 vCPUs (AMD EPYC), summing to 38 s.", "Our DFT code, HSE06 single point with band energies (16 atoms, 24 k-points, bands at 4 k-points): 2.9 min on 32 vCPUs (Intel Xeon).", "Our DFT code, r²SCAN single point with band energies (16 atoms, 50 k-points, bands at 4 k-points): 7 s on 16 vCPUs (AMD EPYC).", "Our DFT code, r²SCAN DFPT Γ-point phonons, permittivity and Born charges with their ground state (16 atoms, 40 k-points, further k-points of its own for the field's response): 43 s on 16 vCPUs (AMD EPYC).", "Our DFT code, r²SCAN DFPT Γ-point phonons with their ground state (16 atoms, 160 k-points): 4.2 min on 16 vCPUs (Intel Xeon).", "pydefect, finite-size charge corrections, 21 runs: 2 to 3 s each on 4 vCPUs, summing to 45 s.", "Its runs, timed or not, include those on the perfect crystal, and the semilocal search for the defect's structures."]}}